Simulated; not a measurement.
{"formula": "NaAgSiF6", "space_group": "P312", "property": "band gap", "method": {"name": "HSE06, without phonons or spin–orbit coupling, but for the values that name the coupling", "program": "dft"}, "notes": ["The change that spin–orbit coupling makes to the gap is from HSE06 made self-consistent with it."], "values": {"band_gap_eV": 5.11, "gap_type": "indirect", "valence_top_at": "A", "conduction_bottom_at": "Γ", "least_direct_gap_eV": 5.17, "least_direct_gap_at": "Γ", "band_gap_with_spin_orbit_eV": 4.99, "least_direct_gap_with_spin_orbit_eV": 5.05}, "structure": {"cell": {"a": 5.586, "c": 4.538}, "sites": [["Na", "1a", 0, 0, 0], ["Ag", "1d", "1/3", "2/3", 0.5], ["Si", "1f", "2/3", "1/3", 0.5], ["F", "6l", 0.4122, 0.0903, 0.7161]], "relaxed_in": "r²SCAN", "starting_structure": "a calculated one from the Alexandria database"}, "ground_state": {"method": "r²SCAN", "program": "dft", "energy_above_hull_meV_per_atom": 55, "band_gap_eV": 3.56, "magnetic_order": "none"}, "notes_on_the_results": {"on_the_method": {"known_error": "In our tests on ten ionic halides to which it gave 4 to 6 eV, HSE06 was 1.1 to 2.6 eV narrower than the measured band gap."}}, "run_times": {"this_property": ["HSE06 single point (9 atoms, 4×4×4 k-mesh): 22 s on 16 vCPUs (Intel Xeon).", "r²SCAN+SOC single point with band energies (9 atoms, 80 k-points, with a search for the band edges over many further k-points): 7 s on 16 vCPUs (Intel Xeon).", "HSE06+SOC single point (9 atoms, 4×4×4 k-mesh): 94 s on 16 vCPUs (Intel Xeon).", "Together these used 33 vCPU-minutes."]}}